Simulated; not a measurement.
{"formula": "BaZnOS", "space_group": "Cmcm", "property": "relaxed structure and ground state", "method": {"name": "PBE0", "program": "dft", "in_general": "The crystal is relaxed with density functional theory in a plane-wave PAW code, using PBE0, a hybrid functional with a quarter of exact exchange, with spin. DFT starts from a learned potential's guess (PET-MAD or PET-OMat) where that lies near the starting structure, and from the starting structure too where the guess goes far. A few collinear magnetic orders are tried wherever a moment survives, and the relaxation keeps the starting symmetry unless such an order lowers it. All this is at 0 K, for perfectly ordered crystals, without zero-point energy, spin–orbit coupling, a Hubbard U or long-range dispersion forces. Here r²SCAN relaxes each crystal first and searches its magnetic orders. PBE0 then relaxes it again on a coarser k-mesh, and its energy is corrected to the usual mesh by the change that r²SCAN shows between the two. In HSE06, where we tested it, that leaves an error of about 2 meV per atom in an insulator, and up to 20 in a metal. Where both functionals give a crystal no moments and a gap of over 0.15 eV, and r²SCAN shows that the coarser mesh displaces its structure, that is corrected in the same way."}, "values": {"volume_Å3_per_atom": 19.56, "density_g_per_cm3": 5.32, "formation_energy_eV_per_atom": -1.952, "band_gap_eV": 4.12, "least_direct_gap_eV": 4.35, "magnetic_order": "none"}, "structure": {"cell": {"a": 3.961, "b": 12.911, "c": 6.119}, "sites": [["Ba", "4c", 0, 0.3924, 0.25], ["Zn", "4c", 0, 0.097, 0.25], ["O", "4a", 0, 0, 0], ["S", "4c", 0, 0.6928, 0.25]], "relaxed_in": "PBE0", "starting_structure": "a measured one from the Crystallography Open Database", "before_relaxation": {"space_group": "Cmcm", "cell": {"a": 3.962, "b": 12.854, "c": 6.117}, "sites": [["Ba", "4c", 0, 0.3921, 0.25], ["Zn", "4c", 0, 0.0978, 0.25], ["O", "4a", 0, 0, 0], ["S", "4c", 0, 0.6939, 0.25]]}}, "measured": ["Measured at 240 K: a = 3.962 Å, b = 12.854 Å and c = 6.117 Å (Broadley et al., Inorganic Chemistry, 2005; COD 4310117). The relaxed volume is 0.5% larger. In the measured cell, the relaxed fractional coordinates put every atom within 0.02 Å of its measured place."], "notes_on_the_results": {"notes": ["Relaxed BaZnOS: space group Cmcm, 8 atoms in the primitive cell, 19.56 Å³ per atom, 5.32 g/cm³", "Neighbours: Ba has 4 O at 2.86 Å and 4 S at 3.25 Å [1 more S at 3.88 Å]. Zn has 2 O at 1.98 Å (101° apart) and 2 S at 2.34 Å [ZnO₂S₂ tetrahedron, angles 101 to 116°]. O has 2 Zn at 1.98 Å (180° apart) and 4 Ba at 2.86 Å. S has 2 Zn at 2.34 Å (116° apart) and 4 Ba at 3.25 Å. The shortest Ba–Zn distance is 3.30 Å, Zn–Zn 3.95 Å and Ba–Ba 3.96 Å.", "Formation energy: −1.952 eV per atom, from bcc Ba (space group Im-3m), hcp Zn (space group P6_3/mmc), O₂ molecules and orthorhombic S₈ (space group Fddd).", "Magnetism: no moments.", "r²SCAN had relaxed the crystal to 19.53 Å³ per atom.", "Band gap (PBE0): 4.12 eV, indirect, from Γ to the zone-boundary point k = (0, 1, 0). The least direct gap is 4.35 eV, at Γ. On this structure r²SCAN's gap is 2.69 eV, and its least direct gap is 2.94 eV. Here k is in the reciprocal axes of the conventional cell."]}, "run_times": {"this_calculation": ["r²SCAN single point, 4 runs (8 atoms): from 6 s (60 k-points, spin-polarised) to 13 s (240 k-points) on 4 vCPUs (Intel Xeon), summing to 37 s.", "r²SCAN relaxation (8 atoms, 60 k-points, 6 steps): 13 s on 4 vCPUs (Intel Xeon).", "PBE0 relaxation (8 atoms, 45 k-points, 5 steps): 40 s on 16 vCPUs (Intel Xeon).", "r²SCAN single point with band energies, 2 runs (8 atoms, 60 k-points): 5 s (bands at 8 k-points) and 9 s (bands at 83 k-points) on 4 vCPUs.", "PBE0 single point (8 atoms, 72 k-points): 30 s on 16 vCPUs (Intel Xeon).", "Together these used 23 vCPU-minutes."]}}